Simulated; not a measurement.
{"formula": "Mg3HfNi8", "space_group": "R3m", "property": "Bader charges", "method": {"name": "r²SCAN, with Bader's analysis of the density", "program": "our DFT code", "known_error": "In our tests on over 100 crystals, our DFT code's and VASP's mean charges of an element differed by 0.01 e in the median, and by about 0.3 e at most, in perchlorates, where our DFT code's match a calculation with all the electrons."}, "notes": ["Sites are numbered by element in the order of the structure's list, and are given only where an element's atoms differ by 0.05 e or more.", "A Bader charge is not an oxidation state: in a salt it's usually smaller, and in an alloy it also counts how the atoms share the space.", "Our own script averages the atoms' charges, and gives any maximum of the density on a bond between two like atoms of a non-metal or metalloid to those atoms.", "Electrons between the atoms, as in an electride, count as an atom's unless the density has a maximum there.", "The values leave out spin–orbit coupling."], "structure": {"cell": {"a": 4.783, "c": 23.446}, "sites": [["Mg", "3a", 0, 0, 0], ["Mg", "3a", 0, 0, 0.1228], ["Mg", "3a", 0, 0, 0.493], ["Hf", "3a", 0, 0, 0.6196], ["Ni", "3a", 0, 0, 0.309], ["Ni", "3a", 0, 0, 0.8087], ["Ni", "9b", 0.1652, 0.8348, 0.8927], ["Ni", "9b", 0.167, 0.833, 0.3913]], "relaxed_in": "r²SCAN", "starting_structure": "a calculated one from the Alexandria database"}, "values": {"mean_charges_e": {"Mg": 1.58, "Hf": 1.5, "Ni": -0.78}, "charges_of_unlike_sites_e": {"Ni1": -0.72, "Ni2": -0.85, "Ni3": -0.76, "Ni4": -0.8}, "mean_basin_volumes_Å3": {"Mg": 5.6, "Hf": 14.2, "Ni": 15.5}}, "ground_state": {"method": "r²SCAN", "program": "our DFT code", "energy_above_hull_meV_per_atom": 4, "magnetic_order": "none"}, "run_times": {"this_property": ["Our DFT code, r²SCAN single point with Bader charges (12 atoms, 784 k-points): 85 s on 4 vCPUs (AMD EPYC)."]}}